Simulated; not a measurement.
{"formula": "Mg2PdPt3Si4", "space_group": "P-4m2", "property": "plasma frequency and Fermi velocity", "method": {"name": "r²SCAN", "program": "The DFT code and BoltzTraP2 26.3.1", "known_error": "In our tests on 28 metals, its plasma frequencies missed the measured ones by 13% in the median and were mostly too high, most of all in the magnets Fe and FeSn, at 1.7 and 2.6 times the measured."}, "notes": ["BoltzTraP2 interpolated the bands from 315 irreducible k-points. The sums over the Fermi surface are at 300 K, without spin–orbit coupling. The plasma frequency is Drude's, unscreened. All electrons are taken to have one mean free path λ, which isn't calculated. Correlations that make electrons heavier are left out."], "values": {"plasma_frequency_eV": 5.08, "rms_fermi_velocity_1e5_m_per_s": 6.1, "resistivity_times_mean_free_path_1e-16_ohm_m2": 12.2, "lowest_plasma_frequency_eV": 4.93, "highest_plasma_frequency_eV": 5.16, "resistivity_times_mean_free_path_along_best_axis_1e-16_ohm_m2": 11.4, "resistivity_times_mean_free_path_along_worst_axis_1e-16_ohm_m2": 14.2}, "structure": {"cell": {"a": 3.914, "c": 10.57}, "sites": [["Mg", "2g", 0, 0.5, 0.2424], ["Pd", "1a", 0, 0, 0], ["Pt", "1b", 0.5, 0.5, 0], ["Pt", "2g", 0, 0.5, 0.6374], ["Si", "1c", 0.5, 0.5, 0.5], ["Si", "1d", 0, 0, 0.5], ["Si", "2g", 0, 0.5, 0.8604]], "relaxed_in": "r²SCAN", "starting_structure": "a calculated one from the Alexandria database"}, "ground_state": {"method": "r²SCAN", "program": "dft", "energy_above_hull_meV_per_atom": 100, "magnetic_order": "none"}, "notes_on_the_results": {"notes": ["The plasma frequency is 5.16 eV in the ab plane and 4.93 along c, with a root mean square of 5.08. On their own k-mesh, these sums have 0.43 states per eV and atom at the Fermi level.", "The resistivity times λ is 11.4 × 10⁻¹⁶ Ω m² in the ab plane and 14.2 along c, with a harmonic mean of 12.2."]}, "run_times": {"this_property": ["r²SCAN single point with band energies (10 atoms, 294 k-points, bands at 56 k-points): 25 s on 4 vCPUs (Intel Xeon).", "r²SCAN single point with band energies, 4 runs (10 atoms, 294 k-points): from 9 s (bands at 315 k-points) to 15 s (bands at 140 k-points) on 16 vCPUs, summing to 48 s.", "BoltzTraP2, band interpolation and Boltzmann transport, 3 runs (10 atoms, 7 bands): from 7 s (56 irreducible k-points) to 10 s (315 irreducible k-points) on 4 vCPUs (AMD EPYC), summing to 24 s.", "Together these used 16 vCPU-minutes."]}}